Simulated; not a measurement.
{"material": "amorphous In₇₃Zn₂₇ oxide", "nominal_atomic_percent": {"In": 30.87, "O": 57.72, "Zn": 11.42}, "how_its_cells_were_made": "The learned potential PET-MAD-S 1.6 cooled 6 melts of about 97 atoms (starting temperature 3100 to 3300 K) at 69 to 210 K/ps, with its pressure corrected to DFT's, to 45% of their starting temperature, and then to 300 K in a few ps. VASP, in r²SCAN+rVV10 without spin, then relaxed each glass's atoms and volume at 0 K. Springs kept the hot anions from pairing. So fast a quench leaves more disorder than a real glass has, and the composition may really crystallise or unmix.", "cell": "Number 2 of 6. One cell's values scatter about the glass's.", "atoms_in_the_cell": {"In": 30, "O": 56, "Zn": 11}, "structure": {"method": "A learned potential's quench, last relaxed in r²SCAN+rVV10 by our DFT code.", "cubic_cell_side_angstrom": 10.92, "positions_angstrom": {"In": [[3.27, 6.28, 1.49], [4.93, 10.79, 5.9], [6.83, 6.07, 2.6], [6.96, 8.21, 5.42], [2.17, 5.09, 4.79], [1.16, 10.51, 3.72], [10.27, 8.88, 8.78], [3.61, 8.05, 4.36], [9.77, 7.99, 1.6], [8.23, 6.69, 8.06], [7.83, 4.56, 5.31], [5.74, 8.94, 2.04], [0.84, 6.59, 10.28], [1.45, 9.76, 0.64], [10.89, 2.49, 4.49], [0.06, 4.92, 7.45], [3.72, 1.05, 9.04], [9.11, 4.34, 10.6], [4.81, 2.8, 3.4], [6.93, 1.23, 0.46], [3.26, 4.73, 9.57], [1.49, 10.32, 6.8], [9.22, 10.43, 6.17], [0.12, 1.62, 9.1], [10.28, 4.92, 2.44], [9.89, 0.79, 1.43], [10.21, 7.34, 5.18], [3.84, 8.72, 9.67], [6.62, 3.39, 8.8], [1.49, 2.9, 1.27]], "O": [[5.47, 1.88, 9.85], [7.37, 5.38, 9.5], [4.99, 7.05, 2.51], [1.01, 3.6, 6.08], [3.19, 10.54, 10.58], [2.47, 7.8, 0.21], [8.43, 10.72, 0.14], [1.84, 1.11, 8.05], [3.66, 3.56, 5.0], [6.92, 3.34, 6.73], [4.18, 1.56, 6.95], [0.12, 9.42, 5.28], [10.72, 9.78, 2.18], [10.83, 8.59, 10.73], [2.71, 9.85, 2.47], [5.47, 9.08, 4.25], [5.69, 1.26, 4.5], [1.12, 4.04, 3.24], [10.32, 6.86, 3.22], [3.58, 6.6, 5.95], [2.84, 2.74, 10.21], [1.32, 0.97, 5.32], [10.25, 6.76, 8.67], [2.45, 6.67, 3.37], [8.92, 8.35, 6.43], [5.98, 2.77, 1.63], [8.02, 2.63, 10.13], [6.36, 4.28, 3.81], [5.59, 10.84, 1.47], [10.41, 3.58, 8.96], [8.14, 4.89, 1.59], [4.75, 10.01, 8.2], [8.11, 8.65, 9.02], [7.71, 6.6, 4.42], [6.38, 7.32, 7.21], [9.26, 3.78, 3.98], [10.15, 6.07, 0.57], [6.99, 10.19, 6.35], [9.19, 1.19, 5.09], [3.11, 9.73, 5.53], [0.54, 0.76, 0.0], [4.68, 5.09, 0.33], [10.31, 10.79, 7.93], [5.7, 8.3, 10.78], [8.15, 1.39, 2.39], [9.16, 5.52, 6.56], [7.68, 8.04, 1.73], [4.76, 4.3, 8.08], [0.89, 6.35, 5.98], [1.91, 5.02, 0.49], [10.33, 3.2, 1.04], [3.34, 2.19, 1.98], [1.74, 5.66, 8.55], [0.52, 1.39, 2.75], [1.58, 8.76, 8.22], [4.19, 6.77, 9.05]], "Zn": [[2.18, 7.17, 7.27], [4.86, 6.13, 7.32], [3.75, 0.34, 1.53], [5.03, 3.23, 6.36], [5.8, 6.38, 10.25], [2.43, 2.25, 6.32], [7.73, 3.26, 2.51], [6.52, 9.31, 8.14], [7.52, 1.17, 4.22], [4.52, 3.02, 0.42], [7.54, 9.06, 10.82]]}}, "density": {"method": "The volume that VASP's r²SCAN+rVV10 gave after the learned potential's quench.", "known_error": "It was 4% from the measured density (root mean square) in 45 oxide glasses and dense films.", "g_per_cm3": 6.45}, "thermal_conductivity": {"method": "Calculated by the harmonic theory of Allen and Feldman, in r²SCAN+rVV10 without spin, by our plane-wave PAW DFT code. That relaxed the cell's atoms again at its volume, to 0.003 eV/Å, and found its force constants by perturbation theory, at 500 eV and Γ. They were interpolated to 4×4×4 wavevectors, with the long-ranged forces of the Born charges. A mode's diffusivity sums its couplings to the others by the heat flux, and we gave that sum's delta function a Gaussian's standard deviation of 0.97 meV, which is four spacings of the lower half of the modes. The modes have Bose–Einstein statistics, and the structure is frozen at every temperature. Anharmonicity, the long free paths of sound waves, any electrons' heat and a film's interfaces are left out.", "known_error": "It usually reads low, and it failed its check on films. For about 55 bulk oxide glasses at room temperature, it gave a median 0.8 of the measured value, and 0.65 to 1.1 for eight in ten. About a quarter of those were measured as diffusivities, which we multiplied by our own heat capacities. For 19 oxide and nitride films the median was 0.8 too, but that range was 0.5 to 1.6, and it predicted the changes between one laboratory's films no better than assuming none. In–Zn and In–Ga–Zn oxides read 0.45 to 0.75, and no oxide of Hf or Zr could be checked. Other temperatures are nearly unchecked, and the cold values can be much lower still, as Si₃N₄'s was at 100 K.", "at_300_k_w_per_m_k": 0.775, "along_x_y_and_z_at_300_k_w_per_m_k": [0.792, 0.752, 0.781], "by_temperature_w_per_m_k": {"100 K": 0.442, "150 K": 0.576, "200 K": 0.669, "250 K": 0.732, "300 K": 0.775, "400 K": 0.827, "500 K": 0.854, "600 K": 0.87}}, "dielectric_response": {"method": "Perturbation theory in r²SCAN+rVV10 by our DFT code, on a shifted 2×2×2 mesh, with the ions' part from the harmonic modes at Γ. One soft mode can dominate that part in a cell.", "known_error": "These weren't themselves checked against measurements. In 356 oxide cells both constants were a median 2% above those of a method in VASP, whose static constant erred by about 25% against measured oxides. That one was 1.6 to 1.8 times too high for five of nine films with much La or Zr, and only 0.4 to 0.6 of the four highest measured constants, those of Nb₂O₅, SrTa₂O₆, LaLuO₃ and a bismuth borate.", "electronic_dielectric_constant": 4.47, "static_dielectric_constant": 13.8, "mean_born_charges_e": {"In": 3.22, "O": -2.13, "Zn": 2.05}}, "notes_on_the_results": {"remarks": ["2 of the 6 melts showed Bragg peaks at first, and ended amorphous only when cooled again, faster."]}, "run_times": ["r²SCAN+rVV10 relaxation, perturbation theory with a field and Allen–Feldman sums in our DFT code (97 atoms): 684 s on 16 vCPUs (AMD EPYC)."]}